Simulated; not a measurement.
{"formula": "Ti2AlC", "space_group": "R-3m", "property": "vacancy", "of": {"defect": "C vacancy", "charge": 0}, "method": {"name": "r²SCAN supercell, relaxed in a fixed cell", "program": "dft", "known_error": "In 25 pure metals the vacancy's energy was 0.3 eV from the measured one on average and up to 1.1 eV off; no alloy or metallic compound was checked, and of magnetic compounds only two oxides, whose O vacancies were 0.3 and 0.9 eV too high."}, "notes": ["It is in a supercell of 64 atoms that repeats every 9.9 Å.", "In the compound the chemical potential of C is at most its element's, and wherever it is lower, the vacancy costs less by as much."], "caution": "The crystal's structure or ground state is in some doubt; see the notes after the results.", "structure": {"cell": {"a": 3.056, "c": 20.656}, "sites": [["Ti", "6c", 0, 0, 0.2221], ["Al", "3a", 0, 0, 0], ["C", "3b", 0, 0, 0.5]], "relaxed_in": "r²SCAN", "starting_structure": "a calculated one from the Alexandria database"}, "values": {"formation_energy_with_its_atom_put_in_its_element_eV": 3.24, "the_same_with_no_atom_moved_eV": 3.36, "element_as": "graphite (space group P6_3/mmc)", "change_of_net_moment_muB": 0.0}, "ground_state": {"method": "r²SCAN", "program": "dft", "energy_above_hull_meV_per_atom": 47, "magnetic_order": "none"}, "notes_on_the_results": {"notes": ["Relaxing moves the nearest atoms: 6 Ti by 0.05 Å outwards.", "A learned potential (PET-OMat) gave DFT its first guess, and found no other low minimum by pushing the atoms around this vacancy.", "The remaining notes are on the crystal's structure and ground state.", "The crystal lies 47 meV per atom above another structure of this formula, one from the Materials Project in space group P6_3/mmc."]}, "run_times": {"this_property": ["The learned potential PET-OMat, relaxations of a supercell with a vacancy (63 atoms, 1 defect position): 40 s on 16 vCPUs (AMD EPYC).", "r²SCAN relaxation in a fixed cell, 2 runs (3×3×3 k-mesh): 18 s (64 atoms, 4 steps) and 22 s (63 atoms, 5 steps) on 16 vCPUs (AMD EPYC).", "r²SCAN single point, 5 runs: from 14 s (63 atoms, 3×3×3 k-mesh) to 49 s (63 atoms, 175 k-points) on 16 vCPUs (AMD EPYC), summing to 2.2 min.", "r²SCAN single point (4 atoms, 432 k-points): 5 s on 4 vCPUs (AMD EPYC).", "Together these used 57 vCPU-minutes.", "Its runs, timed or not, include those on the perfect crystal, but not any shared ones behind its element's energy."]}}